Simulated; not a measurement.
{"formula": "SrIrSn5", "space_group": "P4/mmm", "property": "relaxed structure and formation energy", "method": {"name": "r²SCAN", "program": "dft", "known_error": "On alloys and other crystals with few anions or none in our tests, it missed measured formation enthalpies by 0.05 eV per atom and volumes by 1.5% on average. Its competing phases and elements may have used any of our builds. Put on one zero, their energies agreed within 0.13 meV per atom in nine of ten, but about one magnetic run in fifty ended in another state."}, "notes": ["A learned potential took the relaxation's first steps, and DFT finished it. No distortion of lower symmetry was looked for, except any that an order of spins or orbitals brings, so the crystal may be unstable against one.", "The values with spin–orbit coupling rest on a further run, with no atom moved. All the others leave it out.", "The hull is built from a list of measured and predicted phases of these elements, in the same method. Most of those were relaxed by a learned potential and then loosely by DFT, which in a few left the potential's cell as it was.", "In our tests the cohesive energies of 22 transition metals missed by 0.4 eV per atom on average, and a compound carries its elements' errors in proportion.", "The states at the Fermi level are averaged over about 0.1 eV.", "A label such as Sn1 counts that element's sites, in the structure's order.", "The formation energy is relative to fcc Sr (ferromagnetic in r²SCAN, unlike the real metal; the moments lower that metal by about 8 meV per Sr atom), fcc Ir and grey Sn.", "Our list of phases has no other structure of this formula, so none was compared.", "r²SCAN puts grey tin, the reference for Sn, about 0.1 eV per atom too far below white tin, the metal (against the real difference in Mehl et al., arXiv:2010.07168). So a metal's formation energy can be about 0.1 eV too high for each Sn atom, as our fit to measured intermetallics also finds, with a wide scatter. That changes its energy above the hull only where elemental Sn is a competing phase."], "values": {"formation_energy_eV_per_atom": -0.289, "energy_above_hull_meV_per_atom": 101, "cohesive_energy_eV_per_atom": 3.89, "band_gap_eV": 0.0, "states_at_fermi_level_per_eV_per_atom": 0.3, "unenhanced_sommerfeld_coefficient_mJ_per_K2_per_mol_of_atoms": 0.7, "density_g_per_cm3": 8.23, "volume_Å3_per_atom": 25.19, "magnetic_order": "none", "formation_energy_with_spin_orbit_eV_per_atom": -0.28, "band_gap_with_spin_orbit_eV": 0.0, "states_at_fermi_level_with_spin_orbit_per_eV_per_atom": 0.31, "dimensions_of_bonding": 3, "is_polar": false, "nearest_neighbours_Å": {"Ir–Sn": 2.81, "Sr–Sn": 3.34}, "neighbours": {"Sr": "12 Sn (4 at 3.34 and 8 at 3.39 Å) [cuboctahedron]", "Ir": "8 Sn at 2.81 Å [cube]", "Sn1": "4 Sr at 3.34 Å and 8 Sn at 3.39 Å [cuboctahedron]", "Sn2": "2 Ir at 2.81 Å, 7 Sn (1 at 3.02, 4 at 3.34 and 2 at 3.39 Å) and 2 Sr at 3.39 Å"}, "shortest_distances_of_other_pairs_Å": {"Sr–Ir": 3.94}, "lowest_mixture_of_other_formulas": [{"formula": "Sr3Ir4Sn13", "space_group": "Pm-3n", "share_of_atoms": 0.714, "formation_energy_eV_per_atom": -0.455, "structure_is_from": "the Materials Project"}, {"formula": "Sn", "share_of_atoms": 0.179}, {"formula": "SrSn2", "space_group": "P6_3mc", "share_of_atoms": 0.107, "formation_energy_eV_per_atom": -0.604, "structure_is_by_analogy": true}], "energy_above_that_mixture_meV_per_atom": 101}, "structure": {"cell": {"a": 4.728, "c": 7.886}, "sites": [["Sr", "1a", 0, 0, 0], ["Ir", "1b", 0, 0, 0.5], ["Sn", "1c", 0.5, 0.5, 0], ["Sn", "4i", 0, 0.5, 0.3086]], "relaxed_in": "r²SCAN", "before_relaxation": {"source": "a calculated one from the Alexandria database", "space_group": "P4/mmm", "cell": {"a": 4.765, "c": 7.923}, "sites": [["Sr", "1a", 0, 0, 0], ["Ir", "1b", 0, 0, 0.5], ["Sn", "1c", 0.5, 0.5, 0], ["Sn", "4i", 0, 0.5, 0.3079]]}}, "notes_on_the_results": {"notes": ["No lower state came from starting with parallel or opposed spins."]}, "run_times": {"relaxation_and_ground_state": ["The learned potential PET-MAD, first guess at the structure, which DFT may not use (7 atoms): 12 s on 4 vCPUs (AMD EPYC).", "r²SCAN single point, 9 runs: from 6 s (7 atoms, 75 k-points, spin-polarised) to 15 s (14 atoms, 128 k-points, spin-polarised, light settings) on 4 vCPUs, summing to 94 s.", "r²SCAN single point (14 atoms, 96 k-points, spin-polarised, light settings): 7 s on 16 vCPUs (AMD EPYC).", "r²SCAN relaxation (7 atoms, 216 k-points, 4 steps): 11 s on 4 vCPUs (AMD EPYC).", "r²SCAN single point with band energies (7 atoms, 294 k-points, bands at 144 k-points): 15 s on 4 vCPUs (Intel Xeon).", "r²SCAN single point with density of states (7 atoms, 108 k-points, 864-point k-mesh for the density of states): 7 s on 4 vCPUs (AMD EPYC).", "r²SCAN+SOC single point with density of states (7 atoms, 108 k-points, 864-point k-mesh for the density of states): 10 s on 16 vCPUs (AMD EPYC).", "Together these used 14 vCPU-minutes."]}}